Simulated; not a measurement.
{"formula": "Zr3PtP", "space_group": "Cmcm", "property": "relaxed structure and formation energy", "method": {"name": "r²SCAN", "program": "dft", "known_error": "On compounds other than oxides and halides in our tests, it missed measured formation enthalpies by 0.06 eV per atom and volumes by 1.6% on average. Its competing phases and elements may have used any of our builds. Put on one zero, their energies agreed within 0.13 meV per atom in nine of ten, but about one magnetic run in fifty ended in another state."}, "notes": ["A learned potential took the relaxation's first steps, and DFT finished it. No distortion of lower symmetry was looked for, except any that an order of spins or orbitals brings, so the crystal may be unstable against one.", "The values with spin–orbit coupling rest on a further run, with no atom moved. All the others leave it out.", "The hull is built from a list of measured and predicted phases of these elements, in the same method. Most of those were relaxed by a learned potential and then loosely by DFT, which in a few left the potential's cell as it was.", "In our tests the cohesive energies of 22 transition metals missed by 0.4 eV per atom on average, and a compound carries its elements' errors in proportion.", "The states at the Fermi level are averaged over about 0.1 eV.", "A label such as Zr1 counts that element's sites, in the structure's order.", "The formation energy is relative to ω-Zr (lower in r²SCAN than its usual form), fcc Pt and black P (measured enthalpies usually start from red P or else from white P, which lies higher).", "Our list of phases has no other structure of this formula, so none was compared."], "structure": {"cell": {"a": 3.605, "b": 11.742, "c": 9.564}, "sites": [["Zr", "4c", 0, 0.0719, 0.25], ["Zr", "8f", 0, 0.3547, 0.0702], ["Pt", "4c", 0, 0.7482, 0.25], ["P", "4a", 0, 0, 0]], "relaxed_in": "r²SCAN", "before_relaxation": {"source": "a calculated one from the Open Quantum Materials Database", "space_group": "Cmcm", "cell": {"a": 3.625, "b": 11.689, "c": 9.616}, "sites": [["Zr", "4c", 0, 0.0699, 0.25], ["Zr", "8f", 0, 0.3542, 0.0687], ["Pt", "4c", 0, 0.7487, 0.25], ["P", "4a", 0, 0, 0]]}}, "values": {"formation_energy_eV_per_atom": -1.117, "energy_above_hull_meV_per_atom": 83, "cohesive_energy_eV_per_atom": 6.34, "band_gap_eV": 0.0, "states_at_fermi_level_per_eV_per_atom": 0.46, "unenhanced_sommerfeld_coefficient_mJ_per_K2_per_mol_of_atoms": 1.09, "density_g_per_cm3": 8.2, "volume_Å3_per_atom": 20.24, "magnetic_order": "none", "formation_energy_with_spin_orbit_eV_per_atom": -1.116, "band_gap_with_spin_orbit_eV": 0.0, "states_at_fermi_level_with_spin_orbit_per_eV_per_atom": 0.47, "dimensions_of_bonding": 3, "is_polar": false, "nearest_neighbours_Å": {"Zr–P": 2.54, "Zr–Pt": 2.75}, "neighbours": {"Zr1": "2 P at 2.54 Å, 2 Pt at 2.75 Å and 12 Zr at 3.56 to 3.74 Å", "Zr2": "2 P at 2.57 Å, 3 Pt (2 at 2.79 and 1 at 3.29 Å) and 11 Zr at 3.33 to 3.74 Å", "Pt": "8 Zr (2 at 2.75, 4 at 2.79 and 2 at 3.29 Å)", "P": "6 Zr (2 at 2.54 and 4 at 2.57 Å) [PZr₆ octahedron]"}, "shortest_distances_of_other_pairs_Å": {"Pt–Pt": 3.6}, "lowest_mixture_of_other_formulas": [{"formula": "Zr7P4", "space_group": "C2/m", "share_of_atoms": 0.44, "formation_energy_eV_per_atom": -1.286, "structure_is_from": "the Materials Project"}, {"formula": "ZrPt", "space_group": "Cmcm", "share_of_atoms": 0.4, "formation_energy_eV_per_atom": -1.207, "structure_is_from": "the Materials Project"}, {"formula": "Zr3P", "space_group": "P4_2/n", "share_of_atoms": 0.16, "formation_energy_eV_per_atom": -0.944, "structure_is_from": "the Materials Project"}], "energy_above_that_mixture_meV_per_atom": 83}, "notes_on_the_results": {"notes": ["No lower state came from starting with parallel spins."]}, "run_times": {"relaxation_and_ground_state": ["The learned potential PET-MAD, first guess at the structure, which DFT may not use (10 atoms): 10 s on 4 vCPUs (AMD EPYC).", "r²SCAN single point, 5 runs (10 atoms): from 13 s (160 k-points, light settings) to 37 s (450 k-points) on 4 vCPUs (Intel Xeon), summing to 2.5 min.", "r²SCAN relaxation (10 atoms, 192 k-points, 6 steps): 13 s on 16 vCPUs (Intel Xeon).", "r²SCAN single point with band energies (10 atoms, 288 k-points, bands at 209 k-points): 12 s on 16 vCPUs (Intel Xeon).", "r²SCAN single point with density of states (10 atoms, 96 k-points, 768-point k-mesh for the density of states): 10 s on 16 vCPUs (Intel Xeon).", "r²SCAN+SOC single point with density of states (10 atoms, 96 k-points, 768-point k-mesh for the density of states): 24 s on 16 vCPUs (AMD EPYC).", "Together these used 26 vCPU-minutes."]}}